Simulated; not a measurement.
{"formula": "BaZrO3", "space_group": "Pm-3m", "property": "a first look at the phonon spectrum and its stability", "method": {"name": "harmonic phonons in a learned potential, starting from the crystal as relaxed in r²SCAN", "program": "the learned potential PET-OMAD", "settings": {"potential": "PET-OMAD"}, "run_in": "PET-OMAD", "by_quantity": ["highest phonon at Γ without LO–TO splitting: PET-OMAD, harmonic, on a structure that the potential relaxed and DFT didn't"], "in_general": "The potential, and not DFT, relaxes the crystal. Force constants come from moving each atom in a supercell. A potential has no electric fields or spins, so the LO–TO splitting is missing. In PET-MAD, 14 of 217 non-magnetic crystals known at room temperature have imaginary modes, and nine in ten of the stable ones' entropies lie within 8% of measured ones (CRC Handbook; Robie and Hemingway, 1995). The potential gives the forces, and no DFT is run. Our own scripts relax the crystal, and find the force constants and frequencies at the calculated wavevectors. phonopy interpolates, and the scripts sum over its modes."}, "notes": ["Dispersion: every mode's frequency in cm⁻¹ along three lines from Γ, in the reciprocal axes of the conventional cell, up to the wave that doubles the primitive cell. A point with * is interpolated."], "caution": "Some of these results are doubtful; see the notes after them.", "structure": {"cell": {"a": 4.205}, "sites": [["Ba", "1a", 0, 0, 0], ["Zr", "1b", 0.5, 0.5, 0.5], ["O", "3c", 0, 0.5, 0.5]], "relaxed_in": "r²SCAN", "starting_structure": "a measured one from the Crystallography Open Database"}, "values": {"has_no_imaginary_phonon_by_a_learned_potential": false, "lowest_optical_phonon_at_Γ_(negative_if_imaginary)_by_a_learned_potential_in_cm⁻¹": 90, "highest_phonon_at_Γ_without_the_LO_shift_by_a_learned_potential_in_cm⁻¹": 485, "lowest_phonon_among_the_waves_that_double_the_cell_(negative_if_imaginary)_by_a_learned_potential_in_cm⁻¹": -58, "most_imaginary_phonon_(negative_or_0_if_there_is_none)_by_a_learned_potential_in_cm⁻¹": -58, "top_of_the_phonon_spectrum_by_a_learned_potential_in_cm⁻¹": 781, "mean_phonon_frequency_by_a_learned_potential_in_cm⁻¹": null, "ratio_of_the_lowest_phonon_gap's_upper_edge_to_its_lower_(1_if_there_is_no_gap)_by_a_learned_potential": null, "zero-point_energy_by_a_learned_potential_in_meV_per_atom": null, "vibrational_entropy_at_298_K_by_a_learned_potential_in_J/(K·mol_of_atoms)": null, "harmonic_heat_capacity_at_298_K_by_a_learned_potential_in_J/(K·mol_of_atoms)": null}, "notes_on_the_results": {"notes": ["Harmonic phonons in the learned potential PET-OMAD, which learned PBEsol, from moving each atom in a supercell at least 14 Å across. The potential itself relaxed the crystal, to 14.64 Å³ per atom, and every value here is for that structure, which DFT didn't relax. The potential has no electric fields, so a polar insulator's LO–TO splitting is missing, and the top of its spectrum may be too low.", "Stability: there are imaginary modes at 1 of the 6 wavevectors that were calculated. The lowest mode is 58i cm⁻¹ at R. It has 100% of its kinetic energy on O. O moves furthest. So in this potential the crystal would distort at 0 K. A potential can invent such a mode, and only DFT can settle it.", "At Γ the optical modes are at 90 (×3), 174 (×3), 190 (×3) and 485 (×3) cm⁻¹. The whole spectrum's top is 781 cm⁻¹.", "On the zone's boundary, where a wave doubles the cell, the lowest mode at each point is 58i cm⁻¹ at R, 59 cm⁻¹ at M and 76 cm⁻¹ at X.", "The following don't count as values, since they need every mode to be real. With every imaginary mode, which is 0.2% of all, taken as a real one of the same size, the sums over the zone give a mean frequency of 266 cm⁻¹, a zero-point energy of 49.5 meV per atom, and at 298 K an entropy of 27.1 and a heat capacity of 21.1 J/(K·mol of atoms). The lowest gap in the spectrum runs from 413 to 461 cm⁻¹.", "Along (ζ, 0, 0), ζ = 0: 0 (×3), 90 (×3), 174 (×3), 190 (×3), 485 (×3); ζ = 1/8*: 36 (×2), 63, 105 (×2), 129, 181 (×2), 182, 198 (×2), 264, 486 (×2), 537; ζ = 1/4*: 56 (×2), 102, 121 (×2), 170, 192 (×2), 198, 219 (×2), 348, 484 (×2), 640; ζ = 3/8*: 69 (×2), 119 (×2), 121, 194 (×2), 202, 212, 237 (×2), 393, 478 (×2), 695; ζ = 1/2: 76 (×2), 113 (×2), 128, 193 (×2), 215, 218, 243 (×2), 411, 474 (×2), 701.", "Along (ζ, ζ, 0), ζ = 0: as above; ζ = 1/8*: 46, 50, 79, 111, 113, 137, 172, 190, 203, 203, 219, 307, 485, 496, 579; ζ = 1/4: 67, 68, 96, 124, 129, 170, 180, 214, 221, 257, 273, 388, 475, 515, 725; ζ = 3/8*: 73, 74, 85, 93, 128, 185, 195, 233, 247, 306, 316, 400, 463, 530, 760; ζ = 1/2: 59, 76, 77 (×2), 136, 193 (×2), 257 (×2), 334 (×2), 383, 461, 536, 753.", "Along (ζ, ζ, ζ), ζ = 0: as above; ζ = 1/8*: 56 (×2), 88, 122 (×2), 139, 163, 201 (×2), 231 (×2), 332, 496 (×2), 615; ζ = 1/4*: 78 (×2), 85, 126, 138 (×2), 209, 242 (×2), 292 (×2), 388, 514 (×2), 747; ζ = 3/8*: 50, 83 (×2), 88, 89 (×2), 279 (×2), 280, 328 (×2), 354, 524 (×2), 765; ζ = 1/2: 58i (×3), 93 (×3), 297 (×3), 342 (×3), 527 (×2), 781."], "on_the_method": {"caveats": ["Stability: there are imaginary modes at 1 of the 6 wavevectors that were calculated.", "The following don't count as values, since they need every mode to be real. With every imaginary mode, which is 0.2% of all, taken as a real one of the same size, the sums over the zone give a mean frequency of 266 cm⁻¹, a zero-point energy of 49.5 meV per atom, and at 298 K an entropy of 27.1 and a heat capacity of 21.1 J/(K·mol of atoms)."]}}, "run_times": {"this_calculation": ["The learned potential PET-OMAD, relaxation, and finite-displacement phonons in a supercell (160 atoms, 30 displacements): 25 s on 4 vCPUs (AMD EPYC).", "phonopy, phonon spectrum and thermal properties from given force constants (5 atoms): 1 s on 4 vCPUs (Intel Xeon).", "phonopy, phonon dispersion from given force constants (5 atoms): 1 s on 4 vCPUs (Intel Xeon).", "Together these used 1.8 vCPU-minutes."]}}